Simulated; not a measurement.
{"material": "amorphous InGaZnO₄", "defect": "Ba in place of In", "method": "These results are calculated by density functional theory, in the hybrid HSE06 unless a key names another functional. The film is modelled by 6 periodic cells, with no surface, which were chosen from 8 for a low energy and a wide gap. First the learned potential PET-MAD-S 1.6 quenched them from the melt at about 60 K/ps, with springs to keep hot anions from pairing. r²SCAN then aged each by keeping whichever of over 100 local disturbances lowered it, and r²SCAN+rVV10 relaxed it to zero stress. Plain r²SCAN then relaxed its atoms once more. Each site is a random In atom of a cell. The film only relaxes about the defect, and isn't melted or annealed with it, so an impurity that was there during growth may be bonded otherwise. Our plane-wave PAW DFT code relaxed each charge at fixed volume and spin, first in r²SCAN (500 eV) from distorted starts and from the neighbouring charges' structures, and then in HSE06 (450 eV) from the best of those, at the k-point (¼, ¼, ¼), with Γ too for the band edges. Spin–orbit coupling and zero-point motion are left out. Charged cells have Kumagai and Oba's correction, and vertical levels that of Gake et al., both in our own code, with the film's dielectric constants from perturbation theory in r²SCAN, at Γ in one to three of its cells.", "known_error": "In our tests, mostly on vacancies, H and main-group guests in oxides and nitrides, a site's thermodynamic level in HSE06 moved by 0.05 eV in VASP at the same structures (root mean square), by 0.2 in a cell four times as large, and by 0.2 with 60% more starts, which moved a mean of six sites by 0.1. Most hardly moved, and a few by 1 eV or more. Those starts moved HSE06's vertical levels by 0.4 eV, and formation energies in both HSE06 and r²SCAN by 0.2, apart from two sites in Si₃N₄. Where we compared them, HSE06's gaps of such cells lay from about 1.5 eV under measured ones (SiO₂ and AlN) to about 1 over (Nb₂O₅), so whether a level near an edge is in a real film's gap isn't settled.", "check_against_measurements": "In HSE06, eleven vertical levels in amorphous oxides were 0.9 eV from measured absorption, photoemission and detrapping energies (root mean square), which misses our bar of 0.6, though an absorption also has the attraction that these leave out. The error in a change was 1.2 eV, against 2.1 for predicting none. HSE06's thermodynamic levels in two silicate glasses failed against redox potentials in melts: under 80% of pairs were in order, and changes were worse than predicting none. A melt compensates each charge and these cells don't, and the errors follow the defect's charge, by about 1 eV for each unit.", "definitions": "A level is the Fermi level at which two relaxed charges are equal in energy, whatever barrier lies between them. A vertical level keeps the atoms of its first charge, and has no attraction between electron and hole. Each method's edges are its own highest filled and lowest empty levels of the same cell with nothing added. They can be tail states, and they and the film's own traps can lie on the miscoordinated atoms that a fast quench leaves. U is the level at which a charge gains an electron less that at which it loses one. It is given only at sites where every carrier is on or beside the defect, and the spin on the Ba changes in both steps with no bond between anions made or broken, so its mean needn't be the difference of the mean levels. A carrier counts as spread if under about half of it lies in a sphere of 15 atoms' volume. So small a cell can't hold a shallow, hydrogen-like state. A state with no unpaired electron is spin-restricted. Each method has its own state of each charge, which is the lowest that it found, except that one with a spread carrier has to be 0.7 eV lower to count, and one with a carrier trapped elsewhere 0.5 eV. Charges that weren't tried can be lower, as the film itself can trap further carriers. A bond is any contact within 0.45 Å of the covalent radii's sum that no third atom bridges at over 80°. Formation energies have the Fermi level at the method's own valence edge, and exchange atoms with bcc Ba and tetragonal In. They leave out what the glass itself gained, where undoing the defect shows a gain. If the Ba held all the change, its formal valence would be the charge plus 3. An atom's spin or share is that in its Voronoi cell.", "charges_tried": ["0", "−1"], "site": "3 of 6", "place_angstrom": [10.52, 3.91, 1.05], "bonds_of_the_In_that_was_there_in_r2scan": "O at 2.08, O at 2.15, O at 2.17, O at 2.18, O at 2.25, O at 2.27 Å", "the_host_cells_atoms_by_number_of_bonds_in_r2scan": {"Ga": {"4": 9, "5": 6}, "In": {"5": 5, "6": 10}, "O": {"3": 24, "4": 36}, "Zn": {"4": 10, "5": 5}}, "structure_before_relaxing_made_from_the_r2scan_host": {"lattice_angstrom": [[11.193, -0.262, -0.136], [-0.263, 10.803, -0.078], [-0.131, -0.079, 10.673]], "positions_angstrom": {"Ga1": [0.13, 7.38, 0.63], "Ga2": [2.57, 9.74, 6.59], "Ga3": [3.86, 1.04, 4.49], "Ga4": [5.54, 6.13, 0.78], "Ga5": [6.96, 1.76, 7.5], "Ga6": [9.32, 9.32, 11.38], "Ga7": [7.17, 3.53, 2.09], "Ga8": [4.3, 9.15, 3.38], "Ga9": [9.48, 0.46, 6.67], "Ga10": [1.56, 3.1, 3.45], "Ga11": [9.74, 8.74, 3.86], "Ga12": [3.21, 8.13, 0.65], "Ga13": [6.94, 7.1, 3.56], "Ga14": [5.36, 2.3, 10.32], "Ga15": [8.97, 8.47, 6.85], "In16": [2.09, 1.77, 6.79], "In17": [7.76, 2.2, 4.61], "In18": [4.68, 3.79, 7.03], "In19": [1.55, 6.71, 3.29], "In20": [4.29, 6.9, 5.77], "In21": [4.56, 4.21, 3.6], "In22": [0.8, 10.43, 9.0], "In23": [10.08, 5.67, 8.34], "In24": [3.47, 1.12, 1.37], "In25": [7.38, 5.16, 6.05], "In26": [1.71, 4.87, 6.41], "In27": [4.36, 10.01, 8.98], "In28": [6.05, 9.75, 5.97], "In29": [10.47, 2.58, 8.89], "O30": [6.67, 5.79, 10.16], "O31": [5.87, 8.57, 9.52], "O32": [6.16, 5.68, 4.44], "O33": [0.9, 1.2, 2.87], "O34": [2.98, 0.22, 8.07], "O35": [9.38, 7.53, 10.98], "O36": [10.04, 7.03, 6.79], "O37": [8.85, 4.21, 4.88], "O38": [2.71, 8.86, 9.72], "O39": [5.22, -0.16, 4.45], "O40": [5.42, 5.82, 7.2], "O41": [2.51, 4.77, 2.8], "O42": [8.6, 4.72, 1.95], "O43": [3.66, 4.84, 5.39], "O44": [9.15, 9.92, 8.02], "O45": [8.77, 7.16, 3.83], "O46": [5.62, 4.69, 1.85], "O47": [3.22, 7.77, 4.12], "O48": [0.42, 6.83, 9.6], "O49": [-0.2, 3.56, 3.12], "O50": [3.35, 2.34, 3.22], "O51": [8.77, 1.85, 7.92], "O52": [-0.13, 6.12, 1.99], "O53": [9.45, 4.27, 9.84], "O54": [0.45, 5.91, 4.91], "O55": [8.03, 5.49, 7.95], "O56": [7.86, 10.2, 0.2], "O57": [9.86, 1.55, 5.19], "O58": [4.2, 8.91, 6.79], "O59": [9.37, 9.59, 5.44], "O60": [5.9, 2.95, 8.68], "O61": [3.92, 3.08, 0.32], "O62": [7.15, 2.77, 0.35], "O63": [11.04, 4.04, 7.35], "O64": [5.83, 8.32, 4.36], "O65": [7.58, 0.6, 5.98], "O66": [0.3, 1.29, 7.91], "O67": [6.65, 3.17, 6.26], "O68": [9.58, 9.92, 2.47], "O69": [3.78, 6.37, 0.36], "O70": [10.19, 1.86, 0.18], "O71": [6.25, 0.13, 8.1], "O72": [2.97, 10.47, 2.74], "O73": [1.63, 8.0, 1.54], "O74": [8.46, 1.89, 2.61], "O75": [1.28, 3.08, 5.32], "O76": [-0.26, 9.97, 10.75], "O77": [1.03, 9.05, 7.35], "O78": [1.89, 1.07, 10.51], "O79": [2.33, 6.77, 6.89], "O80": [4.07, 2.02, 6.03], "O81": [2.71, 3.54, 7.93], "O82": [0.37, 8.59, 4.12], "O83": [4.63, 8.82, 1.57], "O84": [7.16, 8.22, 7.02], "O85": [6.14, 2.79, 3.45], "O86": [6.78, 7.31, 1.72], "O87": [5.08, 0.62, 0.07], "O88": [1.14, 3.99, 0.0], "O89": [2.34, 0.1, 5.33], "Zn90": [9.83, 5.36, 3.58], "Zn91": [2.28, 2.82, 9.67], "Zn92": [7.39, 9.79, 8.87], "Zn93": [10.49, 3.36, 5.53], "Zn94": [0.44, 1.03, 1.0], "Zn95": [2.74, 4.76, 0.84], "Zn96": [8.29, 6.26, 0.84], "Zn97": [6.44, 6.92, 8.48], "Zn98": [6.34, 9.05, 0.74], "Zn99": [7.48, 4.16, 9.4], "Zn100": [1.2, 10.24, 3.52], "Zn101": [8.39, 1.27, 0.77], "Zn102": [10.22, 1.29, 3.25], "Zn103": [0.48, 7.66, 5.94], "Zn104": [1.86, 7.53, 8.55], "Ba105": [10.52, 3.91, 1.05]}}, "gap_in_hse06_ev": 2.7, "gap_in_r2scan_ev": 1.5, "levels": [{"charges": "0/−1", "above_valence_edge_in_hse06_ev": 1.3, "below_conduction_edge_in_hse06_ev": 1.4, "above_valence_edge_in_r2scan_ev": 0.58, "notes_on_hse06": ["Here the spin changes on the atoms beside the Ba, and hardly on the Ba itself."]}], "vertical_levels": [{"from_charge": "0", "to_charge": "−1", "above_valence_edge_in_hse06_ev": 2.88, "below_conduction_edge_in_hse06_ev": -0.18, "notes_on_hse06": ["Here it lies within the conduction band."]}, {"from_charge": "−1", "to_charge": "0", "above_valence_edge_in_hse06_ev": 0.2, "below_conduction_edge_in_hse06_ev": 2.5}], "states_in_hse06": [{"charge": "0", "unpaired_electrons": 1, "carriers": "on or beside the defect", "lowest_of_the_charges_tried_at_fermi_levels": "below 1.30 eV", "formation_energy_in_r2scan_ev": 0.54, "bonds_of_the_added_Ba": "O at 2.48, O at 2.50, O at 2.52, O at 2.62, O at 2.63, O at 2.63, O at 2.90, O at 3.26 Å", "atoms_with_most_spin": [{"atom": "O49", "spin": 0.62, "from_the_added_atom_angstrom": 2.5, "bonds": "Ga at 1.97, Zn at 2.05, Zn at 2.21, Ba at 2.50 Å"}, {"atom": "O54", "spin": 0.32, "from_the_added_atom_angstrom": 4.3, "bonds": "Zn at 2.06, In at 2.10, In at 2.20 Å"}], "other_minima": [{"uncorrected_energy_over_this_in_hse06_ev": 0.17, "unpaired_electrons": 1}], "unpaired_electrons_tried_in_either_method": [1], "starts": {"HSE06": 3, "r²SCAN": 10}, "largest_force_ev_per_angstrom": 0.025, "relaxed_positions_of_atoms_that_moved_over_0.15_angstrom": {"Ga1": [0.05, 7.54, 0.67], "Ga7": [6.99, 3.73, 2.04], "Ga9": [9.32, 0.41, 6.58], "Ga10": [1.62, 3.14, 3.6], "In16": [2.22, 1.76, 6.89], "In17": [7.81, 2.35, 4.56], "In22": [0.92, 10.4, 9.09], "O33": [0.79, 1.52, 2.87], "O42": [8.32, 4.96, 2.08], "O45": [8.64, 7.23, 3.91], "O46": [5.42, 4.77, 1.83], "O49": [-0.07, 4.13, 3.78], "O52": [-0.31, 6.46, 2.18], "O53": [9.37, 4.15, 9.64], "O54": [0.59, 5.88, 4.97], "O55": [8.01, 5.67, 7.92], "O65": [7.5, 0.66, 5.84], "O66": [0.56, 1.35, 8.13], "O70": [10.17, 1.45, -0.01], "O74": [8.69, 1.97, 2.65], "O75": [1.45, 3.0, 5.44], "O76": [-0.14, 9.79, 10.82], "O78": [2.0, 0.95, 10.63], "O80": [4.22, 1.98, 6.12], "O88": [1.25, 3.92, -0.18], "Zn90": [9.64, 5.5, 3.58], "Zn91": [2.34, 2.68, 9.66], "Zn102": [10.15, 0.93, 3.39], "Ba105": [10.49, 3.74, 1.23]}}, {"charge": "−1", "unpaired_electrons": 0, "lowest_of_the_charges_tried_at_fermi_levels": "above 1.30 eV", "formation_energy_in_r2scan_ev": 1.12, "correction_included_in_hse06_ev": 0.03, "bonds_of_the_added_Ba": "O at 2.43, O at 2.46, O at 2.51, O at 2.58, O at 2.64, O at 2.67, O at 3.07 Å", "unpaired_electrons_tried_in_either_method": [0], "starts": {"HSE06": 1, "r²SCAN": 8}, "largest_force_ev_per_angstrom": 0.022, "relaxed_positions_of_atoms_that_moved_over_0.15_angstrom": {"Ga1": [0.06, 7.58, 0.68], "Ga9": [9.32, 0.41, 6.59], "In16": [2.22, 1.75, 6.88], "In17": [7.82, 2.36, 4.62], "O42": [8.34, 4.94, 2.09], "O45": [8.66, 7.28, 3.9], "O49": [-0.16, 3.66, 3.61], "O52": [-0.3, 6.48, 2.22], "O53": [9.34, 4.1, 9.56], "O54": [0.63, 6.0, 5.06], "O55": [8.01, 5.68, 7.92], "O65": [7.48, 0.65, 5.87], "O66": [0.51, 1.28, 8.07], "O70": [10.2, 1.46, -0.01], "O74": [8.57, 2.02, 2.62], "O75": [1.5, 3.03, 5.45], "O76": [-0.17, 9.72, 10.79], "O78": [1.97, 0.93, 10.6], "O79": [2.54, 6.65, 7.12], "O80": [4.25, 1.96, 6.14], "O88": [1.29, 3.95, -0.23], "Zn90": [9.66, 5.52, 3.57], "Zn91": [2.36, 2.66, 9.66], "Zn99": [7.44, 4.2, 9.26]}}]}